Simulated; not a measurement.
{"formula": "Ca3SnO", "space_group": "Pm-3m", "property": "self-trapping of a carrier as a small polaron", "of": {"carrier": "hole"}, "method": {"name": "r²SCAN supercell at one k-point, searched from several distortions in PBEsol, with the carrier's self-interaction avoided by taking its energy from an orbital of the distorted, neutral cell and its forces from a run with a twentieth of it", "program": "VASP 6.6.1, with our DFT code for the permittivities", "known_error": "In 34 cases in oxides and halides, of which only three were free holes, it agreed with measurement on whether a carrier traps itself."}, "notes": ["The supercell has 50 atoms, and its images lie 10.8 Å apart. In that cell, at one mean-value k-point, away from Γ, VASP relaxed three starting distortions with PBEsol, in which none bound the hole, and then the likeliest of them with r²SCAN. In r²SCAN, at that k-point, the undistorted cell's highest filled orbital is 64% on Sn and 31% on Ca, counting only what lies within spheres about the atoms.", "A starting distortion around a single atom was calculated for Sn, Ca and O.", "The values leave out spin–orbit coupling.", "The remaining notes are on the crystal's structure and ground state.", "With spin–orbit coupling a gap in r²SCAN is usually too narrow, so it needn't be nearer the real one than the gap without."], "caution": "The crystal's structure or ground state is in some doubt; see the notes after the results.", "values": {"trapping_energy_eV": 0.0}, "structure": {"cell": {"a": 4.817}, "sites": [["Ca", "3c", 0, 0.5, 0.5], ["Sn", "1a", 0, 0, 0], ["O", "1b", 0.5, 0.5, 0.5]], "relaxed_in": "r²SCAN", "starting_structure": "a measured one from the Crystallography Open Database"}, "ground_state": {"method": "r²SCAN", "program": "our DFT code", "energy_above_hull_meV_per_atom": 0, "magnetic_order": "none"}, "notes_on_the_results": {"notes": ["No self-trapped hole was found. From the likeliest starting structure it spread too far to count as localised in both functionals, even when the forces that it exerts on the atoms were artificially increased. So the trapping energy is given as 0. A large polaron, wider than the cell, isn't ruled out.", "The remaining notes are on the crystal's structure and ground state.", "In r²SCAN, a gap as narrow as this crystal's is often half the real one, or less."]}, "run_times": {"this_property": ["Our DFT code, r²SCAN DFPT permittivity and Born charges with their ground state (5 atoms, 5×5×5 k-mesh): 31 s on 4 vCPUs (AMD EPYC).", "Our DFT code, r²SCAN DFPT Γ-point phonons with their ground state (5 atoms, 5×5×5 k-mesh): 1.7 min on 4 vCPUs (AMD EPYC)."]}}